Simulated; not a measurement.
{"formula": "La4RuSn8", "space_group": "Pmm2", "property": "relaxed structure and formation energy", "method": {"name": "r²SCAN", "program": "dft", "known_error": "On alloys and other crystals with few anions or none in our tests, it missed measured formation enthalpies by 0.05 eV per atom and volumes by 1.5% on average. Its competing phases and elements may have used any of our builds. Put on one zero, their energies agreed within 0.13 meV per atom in nine of ten, but about one magnetic run in fifty ended in another state."}, "notes": ["A learned potential took the relaxation's first steps, and DFT finished it. No distortion of lower symmetry was looked for, except any that an order of spins or orbitals brings, so the crystal may be unstable against one.", "The values with spin–orbit coupling rest on a further run, with no atom moved and the spins started along c. All the others leave it out.", "The hull is built from a list of measured and predicted phases of these elements, in the same method. Most of those were relaxed by a learned potential and then loosely by DFT, which in a few left the potential's cell as it was.", "In our tests the cohesive energies of 22 transition metals missed by 0.4 eV per atom on average, and a compound carries its elements' errors in proportion.", "The states at the Fermi level are averaged over about 0.1 eV.", "A label such as La1 counts that element's sites, in the structure's order.", "The formation energy is relative to double hcp La, hcp Ru and grey Sn.", "Our list of phases has no other structure of this formula, so none was compared.", "r²SCAN puts grey tin, the reference for Sn, about 0.1 eV per atom too far below white tin, the metal (against the real difference in Mehl et al., arXiv:2010.07168). So a metal's formation energy can be about 0.1 eV too high for each Sn atom, as our fit to measured intermetallics also finds, with a wide scatter. That changes its energy above the hull only where elemental Sn is a competing phase."], "caution": "Some of these results are doubtful; see the notes after them.", "values": {"formation_energy_eV_per_atom": -0.656, "energy_above_hull_meV_per_atom": 54, "cohesive_energy_eV_per_atom": 4.36, "band_gap_eV": 0.0, "states_at_fermi_level_per_eV_per_atom": 0.64, "unenhanced_sommerfeld_coefficient_mJ_per_K2_per_mol_of_atoms": 1.51, "density_g_per_cm3": 7.2, "volume_Å3_per_atom": 28.5, "magnetic_order": "antiferromagnetic", "kind_of_order_is_decided_in_this_method": false, "net_moment_μB_per_formula_unit": 0.0, "formation_energy_with_spin_orbit_eV_per_atom": -0.66, "band_gap_with_spin_orbit_eV": 0.0, "states_at_fermi_level_with_spin_orbit_per_eV_per_atom": 0.63, "dimensions_of_bonding": 3, "is_polar": true, "nearest_neighbours_Å": {"Ru–Sn": 2.59, "Sn–Sn": 2.95, "La–Sn": 3.31}, "neighbours": {"La1": "10 Sn at 3.31 to 3.58 Å", "La2": "10 Sn at 3.34 to 3.53 Å", "La3": "10 Sn at 3.35 to 3.65 Å", "La4": "10 Sn at 3.42 to 3.76 Å and 4 Ru at 3.58 Å", "Ru": "5 Sn (3 at 2.59 and 2 at 2.63 Å) and 5 La (4 at 3.58 and 1 at 3.67 Å)", "Sn1 and Sn8": "4 Sn at 3.25 Å and 4 La at 3.41 to 3.47 Å", "Sn2": "1 Ru at 2.59 Å, 2 Sn at 2.95 Å and 6 La (4 at 3.42 and 2 at 3.53 Å)", "Sn3 and Sn7": "2 Sn at 3.02 Å (97° apart) and 6 La at 3.33 to 3.65 Å", "Sn4 and Sn6": "2 Ru at 2.59 to 2.63 Å (122 to 124° apart), 4 Sn at 3.25 Å and 4 La at 3.31 to 3.62 Å", "Sn5": "2 Sn at 2.95 Å (101° apart) and 6 La (4 at 3.34 and 2 at 3.76 Å)"}, "lowest_mixture_of_other_formulas": [{"formula": "La3Sn5", "space_group": "Fdd2", "share_of_atoms": 0.615, "formation_energy_eV_per_atom": -0.801, "structure_is_by_analogy": true}, {"formula": "LaRuSn3", "space_group": "Pm-3n", "share_of_atoms": 0.385, "formation_energy_eV_per_atom": -0.564, "structure_is_from": "the Materials Project"}], "energy_above_that_mixture_meV_per_atom": 54}, "structure": {"cell": {"a": 4.53, "b": 4.649, "c": 17.593}, "sites": [["La", "1a", 0, 0, 0], ["La", "1b", 0, 0.5, 0.4924], ["La", "1c", 0.5, 0, 0.2011], ["La", "1d", 0.5, 0.5, 0.7048], ["Ru", "1a", 0, 0, 0.7911], ["Sn", "1a", 0, 0, 0.3506], ["Sn", "1a", 0, 0, 0.6438], ["Sn", "1b", 0, 0.5, 0.1545], ["Sn", "1b", 0, 0.5, 0.8616], ["Sn", "1c", 0.5, 0, 0.5368], ["Sn", "1c", 0.5, 0, 0.8625], ["Sn", "1d", 0.5, 0.5, 0.0413], ["Sn", "1d", 0.5, 0.5, 0.3428]], "relaxed_in": "r²SCAN", "before_relaxation": {"source": "a calculated one from the Alexandria database", "space_group": "Pmm2", "cell": {"a": 4.563, "b": 4.679, "c": 17.194}, "sites": [["La", "1a", 0, 0, 0], ["La", "1b", 0, 0.5, 0.4875], ["La", "1c", 0.5, 0, 0.1951], ["La", "1d", 0.5, 0.5, 0.7002], ["Ru", "1a", 0, 0, 0.7873], ["Sn", "1a", 0, 0, 0.3441], ["Sn", "1a", 0, 0, 0.6361], ["Sn", "1b", 0, 0.5, 0.1585], ["Sn", "1b", 0, 0.5, 0.8606], ["Sn", "1c", 0.5, 0, 0.5226], ["Sn", "1c", 0.5, 0, 0.8617], ["Sn", "1d", 0.5, 0.5, 0.0357], ["Sn", "1d", 0.5, 0.5, 0.3378]]}}, "notes_on_the_results": {"notes": ["The magnetic order is undecided, since the lowest states are too close to rank with confidence. Only some starts reach its moments, and DFT often gives such a metal moments that the real one lacks, so this one's may not be real."]}, "run_times": {"relaxation_and_ground_state": ["The learned potential PET-MAD, first guess at the structure, which DFT may not use (13 atoms): 17 s on 4 vCPUs (AMD EPYC).", "r²SCAN single point, 8 runs (13 atoms): from 21 s (80 k-points, light settings) to 57 s (80 k-points, spin-polarised, light settings) on 4 vCPUs (AMD EPYC), summing to 4.9 min.", "r²SCAN single point, 9 runs: from 19 s (26 atoms, 40 k-points, spin-polarised, light settings) to 1.7 min (26 atoms, 128 k-points, spin-polarised) on 16 vCPUs (AMD EPYC), summing to 5.2 min.", "r²SCAN relaxation (13 atoms, 112 k-points, 7 steps): 31 s on 16 vCPUs (AMD EPYC).", "r²SCAN single point with band energies (26 atoms, 128 k-points, bands at 105 k-points, spin-polarised): 3.6 min on 16 vCPUs (AMD EPYC).", "r²SCAN single point with density of states, 2 runs (26 atoms, 49 k-points, 392-point k-mesh for the density of states, spin-polarised): 2.2 to 3.0 min each on 16 vCPUs (AMD EPYC).", "r²SCAN+SOC single point with density of states (26 atoms, 49 k-points, 392-point k-mesh for the density of states): 7.6 min on 16 vCPUs (AMD EPYC).", "Together these used 6.2 vCPU-hours."]}}